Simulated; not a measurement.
{"formula": "Na3AlCr2Se6", "space_group": "C2/m", "property": "band gap", "method": {"name": "HSE06, without phonons or spin–orbit coupling", "program": "dft", "known_error": "In our tests on 44 magnetic insulators of 3d metals, HSE06 missed the measured gap, mostly an edge of absorption, by 0.7 eV on average, and was usually too wide."}, "notes": ["The least direct gap is taken within one spin.", "HSE06's band edges were sought on its k-mesh, at points where the ground state's bands lie at or near their edges, and where its own levels pointed to a narrower gap. So a place that symmetry doesn't fix is usually taken from those bands, and is only rough.", "HSE06 can open a false gap in a magnetic chalcogenide, pnictide or intermetallic compound of V, Cr, Fe, Co or Ni that is really a metal, or make a real gap far too wide: in one of our tests three times the measured one.", "Coordinates of k are in the reciprocal axes of the conventional cell.", "The remaining notes are on the crystal's structure and ground state.", "r²SCAN can choose the wrong magnetic order, or give one to a crystal that really has none."], "caution": "The crystal's structure or ground state is in some doubt; see the notes after the results.", "structure": {"cell": {"a": 6.504, "b": 11.264, "c": 7.142, "beta": 107.65}, "sites": [["Na", "2a", 0, 0, 0], ["Na", "4g", 0, 0.3323, 0], ["Al", "2d", 0, 0.5, 0.5], ["Cr", "4h", 0, 0.1666, 0.5], ["Se", "4i", 0.2343, 0, 0.7033], ["Se", "8j", 0.2343, 0.3332, 0.7029]], "relaxed_in": "r²SCAN", "starting_structure": "a calculated one from the Alexandria database"}, "values": {"band_gap_eV": 1.77, "gap_type": "indirect", "valence_top_at": "Γ", "conduction_bottom_at": "near k = (0.19, 0.5, 0.15)", "least_direct_gap_eV": 1.99, "least_direct_gap_at": "Γ"}, "ground_state": {"method": "r²SCAN", "program": "dft", "energy_above_hull_meV_per_atom": 15, "band_gap_eV": 1.37, "magnetic_order": "ferromagnetic", "kind_of_order_is_decided_in_this_method": false}, "notes_on_the_results": {"notes": ["Both edges belong to the majority spin.", "The remaining notes are on the crystal's structure and ground state.", "The magnetic order is undecided, since the lowest states are too close to rank with confidence.", "The gap depends on the order: in r²SCAN and on the same k-points, another state, with opposed spins and no net moment, has a gap that is 0.11 eV wider."]}, "run_times": {"this_property": ["HSE06 single point with band energies (12 atoms, 30 k-points, bands at 10 k-points, spin-polarised): 44 s on 16 vCPUs (Intel Xeon).", "PBEsol+U single point (12 atoms, 18 k-points, spin-polarised): 6 s on 4 vCPUs (Intel Xeon).", "HSE06 single point (12 atoms, 30 k-points, spin-polarised): 37 s on 16 vCPUs (Intel Xeon).", "Together these used 22 vCPU-minutes."]}}